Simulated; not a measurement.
{"formula": "MoC3OS2Cl7", "space_group": "Pc", "property": "magnetic ground state among collinear orders", "method": {"name": "r²SCAN+U+rVV10 (U = 2.7 eV on Mo)", "program": "dft", "known_error": "On oxides and halides with a U in our tests, it told rightly whether a magnet has a net moment or is an antiferromagnet in 158 of 184, missed measured ordered moments by 0.3 μB on average, and gave an order to 10 of 11 that really have none. Its competing phases and elements may have used any of our builds. Put on one zero, their energies agreed within 0.13 meV per atom in nine of ten, but about one magnetic run in fifty ended in another state."}, "notes": ["The moments are spins alone, and a site's is that within a sphere whose radius is about 0.4 of its atom's shortest bond. That holds only a third to three quarters of a 4d or 5d ion's spin.", "This is the lowest state found from 11 collinear starts.", "A U can give moments to a compound with one d electron that really has none, as it does the metal SrVO₃, and VO₂, whose ions really pair."], "caution": "Some of these results are doubtful; see the notes after them.", "structure": {"cell": {"a": 8.227, "b": 9.825, "c": 8.111, "beta": 108.6}, "sites": [["Mo", "2a", 0, 0.2311, 0], ["C", "2a", 0.3794, 0.3147, 0.6447], ["C", "2a", 0.5205, 0.3414, 0.5901], ["C", "2a", 0.5885, 0.2274, 0.5338], ["O", "2a", 0.976, 0.3606, 0.8649], ["S", "2a", 0.3149, 0.1504, 0.642], ["S", "2a", 0.498, 0.074, 0.5475], ["Cl", "2a", 0.0367, 0.3264, 0.2758], ["Cl", "2a", 0.2655, 0.4343, 0.7068], ["Cl", "2a", 0.3021, 0.1911, 0.1035], ["Cl", "2a", 0.6033, 0.4997, 0.5924], ["Cl", "2a", 0.7162, 0.1851, 0.9919], ["Cl", "2a", 0.7496, 0.2327, 0.4495], ["Cl", "2a", 0.9839, 0.0349, 0.8289]], "relaxed_in": "r²SCAN+U+rVV10 (U = 2.7 eV on Mo)", "starting_structure": "a measured one from the Crystallography Open Database"}, "values": {"magnetic_order": "ferromagnetic", "kind_of_order_is_decided_in_this_method": false, "net_moment_μB_per_formula_unit": 1.0, "magnetisation_T": 0.038, "site_moments_μB": {"Mo": 0.39, "O": -0.09}}, "ground_state": {"method": "r²SCAN+U+rVV10", "program": "dft", "energy_above_hull_meV_per_atom": 121}, "notes_on_the_results": {"notes": ["The lowest orders that were compared lie within 1 meV per magnetic atom of each other, so in this method the crystal would order only below about 10 K, if at all, unless other pairs of spins couple more strongly.", "Its volume ends 5% smaller than in the measured structure from which it began. The calculation leaves out thermal and zero-point expansion.", "The magnetic order is undecided, since the lowest states are too close to rank with confidence. One of them has opposed spins and no net moment, and the values are for another.", "The electrons with a U may settle in several states, and this is the lowest that a search found in this cell.", "The gap in r²SCAN+U+rVV10 may be too narrow, but a U on Mo or W can also open a gap in a crystal that is really a metal."]}}